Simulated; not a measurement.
{"formula": "SnGeO4", "space_group": "Cmmm", "property": "point defect", "of": {"defect": "Al on Sn's site"}, "method": {"name": "r²SCAN supercell at one k-point, searched from several starting structures in PBEsol, relaxed in VASP, given its energies by single points in our DFT code, corrected for its size, and set against HSE06's band edges", "program": "VASP 6.6.1 for the supercells' structures, with our DFT code for their energies, our DFT code for the band edges and the permittivity, and pydefect 0.10.1 for the correction", "known_error": "Twenty-four acceptors' levels were 0.26 eV from measured ones on average, and mostly too deep, and localised holes were up to 0.8 eV too deep; formation energies were 0.5 eV off for Schottky and Frenkel pairs, nearly all in halides, and a like calculation of neutral oxygen vacancies was 0.8 eV off. All those tests but the oxygen vacancies' had VASP's energies for the supercells, and not our DFT code's. The cells weren't relaxed again in our DFT code, which would usually change the energies only slightly. A capture's relaxation and emission peak are more sensitive to that."}, "notes": ["Charges from +1 to −1 were calculated, in a supercell of 78 atoms whose images lie 9.7 Å apart. There, at one mean-value k-point, away from Γ, VASP relaxed six defect structures with PBEsol, and then, with r²SCAN, the best at each charge that the defect held. A relaxation stops, often at its first step in the second functional, once it is predicted to gain under 4 meV more in the first or 8 meV in the second, and that gain is counted. One that runs out of steps may have up to 50 meV left. The size correction (after Kumagai and Oba) uses a static permittivity of 11.7 to 13.8 by axis.", "The remaining notes are on the crystal's structure and ground state.", "The gap of an oxide of Zn, Cd, In or tetravalent Sn in r²SCAN is often half the real one."], "caution": "Some of these results are doubtful; see the notes after them.", "values": {"host_band_gap_eV": 2.97, "stable_charges": [0, -1], "further_charges_may_be_stable": true, "transition_levels": [{"charges": "0/-1", "above_valence_band_eV": 1.07, "below_conduction_band_eV": 1.9, "kind": "hole localised at the defect"}], "formation_energy_with_fermi_level_at_valence_band_top_eV": {"0": 1.39, "-1": 2.46}, "formation_energy_with_fermi_level_in_mid_gap_eV": 0.98, "growth_for_these_energies": {"favours_the_defect": "most", "chemical_potentials_from_elements_at_0_K_eV": {"Al": -6.67, "Sn": -3.41}, "in_equilibrium_with": ["the phases into which the crystal would decompose, in its place", "O₂ gas at 1000 K and 1 bar", "solid GeO₂ from the Materials Project", "solid Al₂GeO₅ (structure by analogy)"]}, "unpaired_electrons": {"0": 1, "-1": 0}, "capture_of_a_carrier": {"charge_before": 0, "captures": "electron", "zero_phonon_line_eV": 1.9, "relaxation_energy_eV": 1.17, "mean_phonon_energy_meV": 60, "huang_rhys_factor": 19.6, "classical_barrier_to_nonradiative_capture_eV": 0.11, "emission_peak_if_radiative_eV": 0.73, "emission_width_at_300_K_eV": 0.69}}, "structure": {"cell": {"a": 6.428, "b": 6.545, "c": 3.043}, "sites": [["Sn", "2a", 0, 0, 0], ["Ge", "2c", 0.5, 0, 0.5], ["O", "4h", 0.2084, 0, 0.5], ["O", "4i", 0, 0.3166, 0]], "relaxed_in": "r²SCAN", "starting_structure": "a calculated one from the Open Quantum Materials Database"}, "ground_state": {"method": "r²SCAN", "program": "our DFT code", "energy_above_hull_meV_per_atom": 51, "magnetic_order": "none"}, "notes_on_the_results": {"notes": ["Aligned by the mean electrostatic potential, HSE06's valence-band top lies 0.91 eV below r²SCAN's, and its conduction-band bottom 0.23 eV above r²SCAN's, whose gap is 1.82 eV with the supercell's settings. These values leave out spin–orbit coupling, which hardly changes the ground state's gap. Unless it is said below, a deep level stays put while those edges move, so its depth changes by that edge's shift.", "The formation energies and levels are from single points in our DFT code with r²SCAN, at the same k-point, on the structures that VASP relaxed: the perfect cell's and the defect's at charges of +1, 0 and −1, and also as the trapped hole distorts it. The elements' energies are our DFT code's too, as the chemical potentials are. The structures, the spins, the orbitals that decide which states count and the relaxation that follows a capture are VASP's. So are r²SCAN's own gap and band edges above, and the energy by which the perfect crystal traps a carrier, which therefore compares only roughly with the energies here.", "At the level (0/−1) the hole is localised on a single O (one with 1 Al and 2 Ge neighbours). Its energy is taken from the orbital that it empties, in the distorted cell with that orbital filled, since r²SCAN would spread it out, and moves with the valence-band top from r²SCAN to HSE06. It isn't known whether the defect can turn positive, since no starting structure put a second hole into the first one's distortion.", "At a charge of −1, it has 6 O at 1.90 to 2.00 Å, where Sn had 6 O at 2.03 to 2.07 Å. At a charge of 0 the defect has the localised hole. 82% of its orbital is on one O. The O's 2 bonds to Ge, of 1.93 Å, lengthen by 0.15 Å, and its bond to Al, of 1.99 Å, lengthens by 0.14 Å.", "These energies put the crystal 51 meV per atom above its competing phases of other formulas, so it is taken as level with them, which narrows the chemical potentials' range or fixes them.", "At a charge of 0 the defect can capture an electron from the conduction-band bottom, which frees 1.90 eV. The atoms then move, by 2.1 amu^½ Å in mass-weighted distance, and give 1.17 eV to phonons, so the emission peaks at 0.73 eV. Of that relaxation, 0.34 eV is the correction for the cell's size, mostly for the ions' polarisation beyond it. The motion and its forces are only those within the cell. By the forces that set off that motion, the phonons' mean energy is 60 meV, and so the Huang–Rhys factor is 20. That makes the band 0.62 eV wide at half its height in the cold, and 0.69 eV at 300 K. The two states' parabolas cross 0.11 eV up, which is the classical barrier to capture without light. Any error in HSE06's gap passes into these energies. Stiff modes rule the phonons' mean energy, so the Huang–Rhys factor is a lower bound. In our tests in GaN, this method's emission peaks were 0.15 to 0.9 eV too low.", "By this method a hole also traps itself in the perfect crystal, by 0.30 eV, so no more than the rest of its depth binds it to the defect.", "O₂ is taken as no richer than at 1000 K and 1 bar, and all else is at 0 K. With the Fermi level less than 0.51 eV below the conduction-band bottom its energy is below zero, so it would form until it had pushed the Fermi level back. No growth is in equilibrium with so unstable a crystal. Its own atoms' chemical potentials are on average 0.05 eV higher than those that are used, and one element's may be several times that, which would shift the formation energies, but not the levels.", "Only the nearest neighbours are listed, so longer bonds may be left out. HSE06 often makes so wide a gap too narrow, by a few tenths of an eV or, in the widest, by over 2 eV, so levels may lie further from one edge or both than is given, and one just inside the true gap may be missed. The edges' error also passes into the formation energies of charged states, and of those with a shallow or localised carrier."]}, "run_times": {"this_property": ["Our DFT code, r²SCAN single point, 6 runs: from 4 s (6 atoms, 128 k-points) to 80 s (78 atoms, 1 k-point, spin-polarised) on 4 vCPUs (Intel Xeon), summing to 3.8 min.", "Our DFT code, HSE06 single point (6 atoms, 128 k-points): 8 s on 16 vCPUs (Intel Xeon).", "Our DFT code, r²SCAN single point with band energies, 2 runs (6 atoms, 432 k-points): 6 s (bands at 4 k-points) and 9 s (bands at 23 k-points) on 4 vCPUs (Intel Xeon).", "Our DFT code, r²SCAN DFPT Γ-point phonons, permittivity and Born charges with their ground state (6 atoms, 216 k-points, further k-points of its own for the field's response): 48 s on 4 vCPUs (Intel Xeon 6975P-C).", "pydefect, finite-size charge corrections, 12 runs: 1 to 4 s each on 4 vCPUs, summing to 26 s.", "Its runs, timed or not, include those on the perfect crystal, and any on an element, but not those behind its hull of competing phases."]}}